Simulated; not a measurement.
{"material": "amorphous Si₅₃Na₂₆Zr₁₂Ti₉ oxide", "nominal_atomic_percent": {"Na": 9.96, "O": 61.69, "Si": 20.31, "Ti": 3.45, "Zr": 4.6}, "how_its_cells_were_made": "The learned potential PET-MAD-S 1.6 cooled 6 melts of about 100 atoms (starting temperature 4000 to 4300 K) at 88 to 95 K/ps, with its pressure corrected to DFT's, to 45% of their starting temperature, and then to 300 K in a few ps. VASP, in r²SCAN+rVV10 without spin, then relaxed each glass's atoms and volume at 0 K. Springs kept the hot anions from pairing. So fast a quench leaves more disorder than a real glass has, and the composition may really crystallise or unmix.", "cells": 6, "density": {"method": "The volume that VASP's r²SCAN+rVV10 gave after the learned potential's quench.", "known_error": "It was 4% from the measured density (root mean square) in 45 oxide glasses and dense films.", "g_per_cm3": 2.8}, "thermal_conductivity": {"method": "Calculated by the harmonic theory of Allen and Feldman, in r²SCAN+rVV10 without spin, by our plane-wave PAW DFT code. That relaxed each cell's atoms again at its volume, to 0.003 eV/Å, and found its force constants by perturbation theory, at 500 eV and Γ. They were interpolated to 4×4×4 wavevectors, with the long-ranged forces of the Born charges. A mode's diffusivity sums its couplings to the others by the heat flux, and we gave that sum's delta function a Gaussian's standard deviation of 1.2 to 1.3 meV, which is four spacings of the lower half of the modes. The modes have Bose–Einstein statistics, and the structure is frozen at every temperature. Anharmonicity, the long free paths of sound waves, any electrons' heat and a film's interfaces are left out.", "known_error": "It usually reads low, and it failed its check on films. For about 55 bulk oxide glasses at room temperature, it gave a median 0.8 of the measured value, and 0.65 to 1.1 for eight in ten. About a quarter of those were measured as diffusivities, which we multiplied by our own heat capacities. For 19 oxide and nitride films the median was 0.8 too, but that range was 0.5 to 1.6, and it predicted the changes between one laboratory's films no better than assuming none. In–Zn and In–Ga–Zn oxides read 0.45 to 0.75, and no oxide of Hf or Zr could be checked. Other temperatures are nearly unchecked, and the cold values can be much lower still, as Si₃N₄'s was at 100 K.", "numerical_tests": "In tests on three to fourteen oxide cells each, other k-points, a higher cutoff or HSE06 moved the value at 300 K by under 2%. Twice the atoms moved Al₂O₃'s by 2%, and SiO₂'s by −1 ± 8%. VASP's force constants, with our own sum, agreed within 3% in two cells.", "at_300_k_w_per_m_k": 0.725, "its_standard_error_over_the_cells": 0.02, "by_cell_at_300_k_w_per_m_k": {"1": 0.656, "2": 0.798, "3": 0.723, "4": 0.711, "5": 0.731, "6": 0.728}, "thermal_diffusivity_at_300_k_mm2_per_s": 0.368, "by_temperature_w_per_m_k": {"100 K": 0.396, "150 K": 0.528, "200 K": 0.616, "250 K": 0.678, "300 K": 0.725, "400 K": 0.788, "500 K": 0.828, "600 K": 0.854}}, "minimum_thermal_conductivity": {"method": "Cahill and Pohl's formula, for comparison, with the speeds of sound from Voigt's averages of VASP's r²SCAN+rVV10 elastic constants. For those a learned potential proposed how the ions follow a strain.", "known_error": "For about 75 oxides and nitrides, the value at 300 K was a median 1.0 times the measured one, and 0.7 to 1.6 for eight in ten. Such cells' Young's moduli average about a fifth under the measured ones, so the speeds are probably a tenth low.", "longitudinal_and_transverse_speeds_km_per_s": [5.04, 2.98], "at_300_k_w_per_m_k": 0.94, "at_high_temperature_w_per_m_k": 1.1}, "thermodynamics": {"method": "Our harmonic sums over the same r²SCAN+rVV10 modes of our DFT code, at constant volume.", "known_error": "They weren't checked against measurements. They leave out anharmonicity, expansion, the glass transition and the configurational entropy.", "heat_capacity_j_per_g_k": {"100 K": 0.29, "150 K": 0.432, "200 K": 0.543, "250 K": 0.632, "300 K": 0.703, "400 K": 0.807, "500 K": 0.875, "600 K": 0.92}, "vibrational_entropy_at_300_k_j_per_k_and_mole_of_atoms": 17.4, "zero_point_energy_mev_per_atom": 87.4}, "vibrations": {"method": "Our sums over the same harmonic r²SCAN+rVV10 modes and Allen–Feldman diffusivities of our DFT code, with the cells pooled. A participation ratio is 1 where all atoms share a mode's energy equally.", "known_error": "They weren't checked against measurements. In four cells of various glasses, VASP's wavenumbers agreed within about 5 cm⁻¹ (root mean square). So small a cell describes the lowest band poorly, and overstates a localised mode's participation ratio.", "columns": ["per cent of the modes", "their mean diffusivity in mm²/s", "per cent of the conductivity at 300 K", "their mean participation ratio at Γ", "per cent of the infrared intensity at Γ, by the Born charges of every cell"], "by_wavenumber_per_cm": {"0 to 100": [8.0, 0.665, 21.4, 0.3, 0.6], "100 to 200": [16.4, 0.489, 31.4, 0.35, 2.2], "200 to 300": [15.1, 0.362, 19.8, 0.4, 4.5], "300 to 400": [12.4, 0.274, 11.1, 0.4, 7.5], "400 to 500": [10.7, 0.25, 7.5, 0.37, 10.0], "500 to 600": [7.1, 0.204, 3.4, 0.3, 6.4], "600 to 700": [4.7, 0.152, 1.4, 0.21, 4.7], "700 to 800": [4.6, 0.131, 0.9, 0.18, 6.3], "800 to 900": [4.6, 0.102, 0.6, 0.12, 11.5], "900 to 1000": [6.4, 0.175, 1.0, 0.17, 24.0], "1000 to 1100": [6.7, 0.252, 1.2, 0.19, 16.5], "1100 to 1200": [3.0, 0.193, 0.3, 0.1, 5.2], "1200 to 1300": [0.2, 0.05, 0.0, 0.02, 0.6]}}, "dielectric_response": {"method": "Perturbation theory in r²SCAN+rVV10 by our DFT code, on a shifted 2×2×2 mesh, with the ions' part from the harmonic modes at Γ. One soft mode can dominate that part in a cell, so these are medians over every cell.", "known_error": "These weren't themselves checked against measurements. In 356 oxide cells both constants were a median 2% above those of a method in VASP, whose static constant erred by about 25% against measured oxides. That one was 1.6 to 1.8 times too high for five of nine films with much La or Zr, and only 0.4 to 0.6 of the four highest measured constants, those of Nb₂O₅, SrTa₂O₆, LaLuO₃ and a bismuth borate.", "electronic_dielectric_constant": 2.66, "static_dielectric_constant": 7.74, "mean_born_charges_e": {"Na": 1.11, "O": -1.79, "Si": 3.25, "Ti": 3.88, "Zr": 4.45}}, "run_times": ["r²SCAN+rVV10 relaxation, perturbation theory with a field and Allen–Feldman sums in our DFT code, 6 runs (99 to 102 atoms): 364 to 520 s each on 16 vCPUs (AMD EPYC)."]}